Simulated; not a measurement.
{"formula": "Ca2Ag2In", "space_group": "C2/c", "property": "electric field gradients and quadrupole couplings", "method": {"name": "r²SCAN", "program": "dft", "known_error": "In our tests on 74 crystals, 83 quadrupole couplings of various elements lay typically 10% from the measured ones, and within 25% four times in five, though small ones can be far off."}, "notes": ["The gradients are for atoms at rest. Vzz is the tensor's principal value of largest size. A coupling is the size of eQVzz/h, for the isotope's tabulated quadrupole moment Q (Stone, IAEA, INDC(NDS)-0833, 2021).", "Spin–orbit coupling is left out, which can move the gradients at and beside In. In our tests it moved some heavy elements' by next to nothing, and Bi's in Bi₂Se₃ by over half."], "caution": "Some of these results are doubtful; see the notes after them.", "structure": {"cell": {"a": 10.307, "b": 5.882, "c": 8.551, "beta": 104.92}, "sites": [["Ca", "8f", 0.1509, 0.1458, 0.1493], ["Ag", "8f", 0.1322, 0.3648, 0.4948], ["In", "4e", 0, 0.6801, 0.25]], "relaxed_in": "r²SCAN", "starting_structure": "a guess, made by putting other elements into another crystal's structure, and relaxing or resizing it with learned potentials"}, "values": {"sites": {"Ca": {"Vzz_1e21_V_per_m2": 0.75, "asymmetry": 0.37, "isotope": "43Ca", "quadrupole_coupling_size_MHz": 0.735, "highest_NQR_line_MHz": 0.155}, "Ag": {"Vzz_1e21_V_per_m2": 12.8, "asymmetry": 0.09}, "In": {"Vzz_1e21_V_per_m2": -2.5, "asymmetry": 0.8, "Vzz_axis": "along c", "isotope": "115In", "quadrupole_coupling_size_MHz": 46.6, "highest_NQR_line_MHz": 7.35}}}, "ground_state": {"method": "r²SCAN", "program": "dft", "energy_above_hull_meV_per_atom": 0, "magnetic_order": "none"}, "notes_on_the_results": {"notes": ["By Löwdin's projections, In's p orbital along the axis of Vzz holds 1.01 electrons, and the two across it 1.02 each on average. These counts move charge from anions to cations, so they compare only between sites with like neighbours, and to about 0.03 electron. In our tests an imbalance of under 0.2 electron followed the gradient poorly.", "At Ca and Ag, a coarser mesh of k-points may change the gradient by up to a quarter, or by 0.04 × 10²¹ V/m² where it is small.", "The remaining notes are on the crystal's structure and ground state.", "Learned potentials relaxed some other structures of this formula and put them higher, and DFT didn't calculate them, so one may still be lower."]}, "run_times": {"this_property": ["r²SCAN single point with electric field gradients, 2 runs (10 atoms): 23 s (810 k-points) and 68 s (1,600 k-points) on 16 vCPUs.", "r²SCAN single point (10 atoms, 405 k-points): 20 s on 16 vCPUs (AMD EPYC).", "Together these used 30 vCPU-minutes."]}}